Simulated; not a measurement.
{"formula": "C9H5N3S", "space_group": "P-1", "property": "band gap under pressure", "method": {"name": "r²SCAN+rVV10, from cells of slightly less and more volume with the shape and atoms relaxed, at 0 K", "program": "dft", "known_error": "In our tests of r²SCAN on nine mostly stiff crystals without moments, the gap's dE/d ln V was on average 1.0 eV from the measured one and its dE/dP 7 meV per GPa, though a soft crystal's error per GPa can be many times that."}, "notes": ["Its molecules, chains or layers are only weakly bound to one another, so the modulus, and any slope per GPa, is rough.", "The remaining notes are on the crystal's structure and ground state.", "In a crystal of molecules, the gap in r²SCAN+rVV10 was typically 35 to 45% narrower than by G₀W₀ in our tests."], "structure": {"cell": {"a": 6.747, "b": 7.408, "c": 8.592, "alpha": 102.68, "beta": 100.8, "gamma": 107.22}, "sites": [["C", "2i", 0.0162, 0.4976, 0.1975], ["C", "2i", 0.0321, 0.9189, 0.7072], ["C", "2i", 0.054, 0.722, 0.4565], ["C", "2i", 0.1491, 0.6385, 0.3413], ["C", "2i", 0.1645, 0.8653, 0.6115], ["C", "2i", 0.1742, 0.3444, 0.582], ["C", "2i", 0.293, 0.4907, 0.7343], ["C", "2i", 0.3865, 0.9651, 0.6924], ["C", "2i", 0.4193, 0.0899, 0.8453], ["H", "2i", 0.084, 0.4291, 0.1063], ["H", "2i", 0.3231, 0.6807, 0.3684], ["H", "2i", 0.4683, 0.5449, 0.7634], ["H", "2i", 0.4291, 0.8145, 0.0649], ["H", "2i", 0.5171, 0.9429, 0.6441], ["N", "2i", 0.1845, 0.1483, 0.3368], ["N", "2i", 0.2024, 0.5671, 0.8414], ["N", "2i", 0.2878, 0.2778, 0.4808], ["S", "2i", 0.1845, 0.089, 0.8965]], "relaxed_in": "r²SCAN+rVV10", "starting_structure": "a measured one from the Crystallography Open Database"}, "values": {"gap_slope_with_pressure_meV_per_GPa": -102, "gap_slope_with_log_volume_eV": 1.2, "least_direct_gap_slope_with_log_volume_eV": 1.06, "hydrostatic_bulk_modulus_GPa": 11.8}, "ground_state": {"method": "r²SCAN+rVV10", "program": "dft", "energy_above_hull_meV_per_atom": 299, "band_gap_eV": 2.49, "magnetic_order": "none"}, "notes_on_the_results": {"notes": ["With 2% less and more volume (steps of 0.02 in ln V), and the shape and atoms relaxed, the pressure changes by +0.26 and −0.22 GPa, which is a bulk modulus of 11.8 GPa. Each 1% of volume changes a by 0.24%, b by 0.47% and c by 0.40%, and the angles too.", "The r²SCAN+rVV10 gap changes by −24 meV when squeezed and by +24 meV when stretched, so dE/d ln V is 1.20 eV and dE/dP is −102.0 meV per GPa.", "The least direct gap changes by −21 meV when squeezed and by +22 meV when stretched, so its dE/d ln V is 1.06 eV and its dE/dP is −90.1 meV per GPa.", "The remaining notes are on the crystal's structure and ground state.", "Its volume ends 6% smaller than in the measured structure from which it began. The calculation leaves out thermal and zero-point expansion."]}, "run_times": {"this_property": ["r²SCAN+rVV10 relaxation in a fixed cell, 11 runs (36 atoms, 120 k-points): from 22 s (1 step) to 96 s (10 steps) on 16 vCPUs (Intel Xeon), summing to 12 min.", "r²SCAN+rVV10 single point with band energies, 3 runs (36 atoms, 36 k-points, bands at 78 k-points): 14 to 21 s each on 16 vCPUs (Intel Xeon), summing to 50 s.", "Together these used 3.3 vCPU-hours."]}}